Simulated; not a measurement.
{"formula": "CoS2", "space_group": "Pnnm", "property": "relaxed structure and formation energy", "method": {"name": "r²SCAN", "program": "dft", "known_error": "On magnetic metals in our tests, it missed measured formation enthalpies by 0.08 eV per atom and volumes by 2% on average. Its competing phases and elements may have used any of our builds. Put on one zero, their energies agreed within 0.13 meV per atom in nine of ten, but about one magnetic run in fifty ended in another state."}, "notes": ["A learned potential took the relaxation's first steps, and DFT finished it. No distortion of lower symmetry was looked for, except any that an order of spins or orbitals brings, so the crystal may be unstable against one.", "The hull is built from a list of measured and predicted phases of these elements, in the same method. Most of those were relaxed by a learned potential and then loosely by DFT, which in a few left the potential's cell as it was.", "In our tests the cohesive energies of 22 transition metals missed by 0.4 eV per atom on average, and a compound carries its elements' errors in proportion.", "The states at the Fermi level are averaged over about 0.1 eV.", "Without a U, r²SCAN can turn an insulating sulfide or selenide with moments into a metal, as r²SCAN did GaV₄S₈ in our tests, though most such metals had no gap in HSE06 either.", "r²SCAN can give a metal moments that are too large, or that the real one lacks, and can choose the wrong order."], "structure": {"cell": {"a": 4.521, "b": 5.491, "c": 3.478}, "sites": [["Co", "2a", 0, 0, 0], ["S", "4g", 0.1882, 0.3852, 0]], "relaxed_in": "r²SCAN", "before_relaxation": {"source": "a calculated one from the Alexandria database", "space_group": "Pnnm", "cell": {"a": 4.507, "b": 5.484, "c": 3.469}, "sites": [["Co", "2a", 0, 0, 0], ["S", "4g", 0.1941, 0.3827, 0]]}}, "values": {"formation_energy_eV_per_atom": -0.457, "energy_above_hull_meV_per_atom": 0, "cohesive_energy_eV_per_atom": 4.0, "band_gap_eV": 0.0, "states_at_fermi_level_per_eV_per_atom": 0.33, "unenhanced_sommerfeld_coefficient_mJ_per_K2_per_mol_of_atoms": 0.77, "density_g_per_cm3": 4.73, "volume_Å3_per_atom": 14.39, "magnetic_order": "ferromagnetic", "kind_of_order_is_decided_in_this_method": true, "net_moment_μB_per_formula_unit": 1.0, "dimensions_of_bonding": 3, "is_polar": false, "nearest_neighbours_Å": {"S–S": 2.12, "Co–S": 2.28}, "neighbours": {"Co": "6 S (2 at 2.28 and 4 at 2.33 Å) [CoS₆ octahedron, angles 83 to 97°]", "S": "1 S at 2.12 Å and 3 Co (1 at 2.28 and 2 at 2.33 Å)"}, "shortest_distances_of_other_pairs_Å": {"Co–Co": 3.48}, "lowest_mixture_of_other_formulas": [{"formula": "Co3S8", "space_group": "R-3", "share_of_atoms": 0.611, "formation_energy_eV_per_atom": -0.362, "structure_is_by_analogy": true}, {"formula": "Co3S4", "space_group": "Fd-3m", "share_of_atoms": 0.389, "formation_energy_eV_per_atom": -0.541, "structure_is_from": "the Materials Project"}], "energy_above_that_mixture_meV_per_atom": -25}, "measured": ["Measured on CoS2 (Pa-3): Sommerfeld coefficient 7.2 mJ/(K²·mol of atoms) (single crystal).", "Measured on CoS2 (Pa-3): Sommerfeld coefficient 7 mJ/(K² mol of atoms) (from the heat capacity, on a single crystal).", "Measured on CoS2 (Pa-3): band gap 0 eV (a metal, no gap).", "Measured on CoS2 (Pa-3): density 4.8213 g/cm³ (300 K).", "Measured on CoS2 (cattierite, Pa-3): density 4.82 g/cm³ (298 K, X-ray cell volume).", "Measured on CoS2 (cattierite, Pa-3): density 4.821 g/cm³.", "Measured on CoS2 (Pa-3): formation enthalpy -153 kJ/mol.", "Measured on CoS2 (Pa-3): formation enthalpy -153.1 kJ/mol (298 K).", "Measured on CoS2 (pyrite, Pa-3): saturation moment per atom 0.3 μB.", "Measured on CoS2 (Pa-3): saturation moment per atom 0.2933 μB (single crystal, 4.2 K, magnetization).", "Measured on CoS2 (Pa-3): volume 14.16 Å³/atom (295 K, diffraction)."], "notes_on_the_results": {"notes": ["Through its 6 S, Co shares edges with 2 Co, and corners with 8 Co (Co–S–Co 119°).", "The formation energy is relative to ferromagnetic fcc Co (lower in r²SCAN than its usual form) and orthorhombic S₈.", "Another structure of this formula, a measured one (COD 9007682) in space group Pa-3, lies 3 meV per atom below the crystal, which counts as a tie, and its volume is about 2% smaller."]}, "run_times": {"relaxation_and_ground_state": ["The learned potential PET-OMat, first guess at the structure, which DFT may not use (6 atoms): 11 s on 4 vCPUs (Intel Xeon).", "r²SCAN single point, 17 runs: from 7 s (6 atoms, 120 k-points, spin-polarised) to 27 s (6 atoms, 980 k-points, spin-polarised) on 4 vCPUs (AMD EPYC), summing to 4.5 min.", "r²SCAN single point, 7 runs (spin-polarised): from 5 s (12 atoms, 180 k-points, light settings) to 17 s (12 atoms, 528 k-points) on 16 vCPUs (AMD EPYC), summing to 76 s.", "r²SCAN relaxation, 4 runs (spin-polarised): from 8 s (6 atoms, 480 k-points, 7 steps) to 18 s (12 atoms, 240 k-points, 6 steps) on 16 vCPUs (AMD EPYC), summing to 52 s.", "r²SCAN single point with band energies, 2 runs (6 atoms, 980 k-points, spin-polarised): 12 s (bands at 53 k-points) and 14 s (bands at 420 k-points) on 16 vCPUs (AMD EPYC).", "r²SCAN single point with band energies (6 atoms, 980 k-points, bands at 17 k-points, spin-polarised): 27 s on 4 vCPUs (AMD EPYC).", "Together these used 62 vCPU-minutes."]}}